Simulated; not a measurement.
{"subject": "3C-SiC with As on 3.7% of the C sites (1.8×10²¹ cm⁻³)", "series": ["Dopants on 3.7% of the C sites of 3C-SiC (1.8×10²¹ cm⁻³)", "As on C in 3C-SiC"], "host": {"name": "3C-SiC", "space_group": "F-43m", "conventional_vectors_ang": {"a": [4.357, 0.0, 0.0], "b": [0.0, 0.0, 4.357], "c": [0.0, -4.357, 0.0]}, "about": "Its lattice was relaxed beforehand in our DFT code, with r²SCAN.", "conduction_edge_at": "X", "valence_edge_at": "Γ"}, "cell": {"about": "One neutral dopant in a periodic cell with the undoped lattice, so the dopants form an ordered array, all of them substitutional, with no pairs, clusters or compensating defects. It doesn't show whether so much can be dissolved, or how much of it would be active in a real sample. In particular, one neutral dopant can't form a negative DX centre by taking another's electron.", "formula": "Si27C26As", "nearest_dopants_apart_ang": 9.2, "vectors_ang": [[0.0, 6.535, 6.535], [6.535, 0.0, 6.535], [6.535, 6.535, 0.0]]}, "structure": {"method": "r²SCAN in VASP 6.6.1 (our patched build), on a k-mesh of 3×3×3, through Γ, with our own optimiser. PBEsol first relaxed 6 starts with no symmetry in a cell of 64 atoms: the dopant on its site, with its neighbours moved out or in, with a bond broken in either of two ways, and shaken. r²SCAN then relaxed the lowest few there, each with the symmetry that it nearly had, and the best once more with no symmetry and a bond stretched. The lowest, and up to three others that might be lower at this concentration, were then relaxed in this cell. A form with less symmetry is taken only if it's lower by about 0.03 eV. In r²SCAN, a dopant whose valence differs from the replaced atom's began with a moment, and unless one is given lost it, or was lower without it. A hybrid's own relaxation, which wasn't run, might trap a carrier that this leaves free.", "site": "C site, beside 4 Si", "point_group": "-43m", "keeps_the_site's_symmetry": true, "dopant's_move_ang": 0.0, "bonds_ang": ["Si 2.175", "Si 2.175", "Si 2.175", "Si 2.175"], "the_replaced_atom's_bonds_ang": ["Si 1.887", "Si 1.887", "Si 1.887", "Si 1.887"], "atoms_near_the_dopant_ang": ["As 0.000 0.000 0.000", "Si -1.256 1.256 1.256", "Si -1.256 -1.256 -1.256", "Si 1.256 1.256 -1.256", "Si 1.256 -1.256 1.256", "C 2.208 2.208 0.006", "C -2.208 -2.208 0.006", "C 2.208 0.006 2.208", "C -0.006 -2.208 2.208", "C -2.208 0.006 -2.208", "C -0.006 2.208 -2.208", "C 0.006 2.208 2.208", "C -2.208 -0.006 2.208", "C -2.208 2.208 -0.006", "C 0.006 -2.208 -2.208", "C 2.208 -0.006 -2.208", "C 2.208 -2.208 -0.006", "Si 1.088 3.278 1.088", "Si -3.278 -1.088 1.088", "Si 1.088 1.088 3.278", "Si -1.088 -1.088 3.278", "Si -3.278 1.088 -1.088", "Si -1.088 3.278 -1.088", "Si 1.088 -1.088 -3.278", "Si 1.088 -3.278 -1.088", "Si 3.278 -1.088 -1.088", "Si 3.278 1.088 1.088", "Si -1.088 -3.278 1.088", "Si -1.088 1.088 -3.278"]}, "lattice_strain": {"method": "r²SCAN in VASP 6.6.1 (our patched build): the doped cell's stress, less the undoped cell's and corrected for the plane waves' cutoff and the forces left on its atoms, over the host's stiffness. This is the strain that would free the cell, to first order, averaged over the dopant's orientations. It includes the free carriers' own effect. The bands below are at the undoped lattice, and the gap's further change is the undoped host's under this strain, in r²SCAN.", "known_error": "Against measured lattices, for 17 dopants in Si, Ge, diamond, GaAs, GaSb and two oxides, the median error in the strain over the dopants' density was 0.25 Å³, or 9%, with every sign right, which passed our check. In those oxides, Nb's in SrTiO₃ was 1% too large, and Sn's in In₂O₃ 37% too small. It has no layered host.", "mean_linear_strain_percent": 0.906, "linear_strain_over_the_dopants'_density_ang3": 5.06, "gap's_further_change_eV": 0.018}, "bands": {"method": "Each method is a self-consistent run in VASP 6.6.1 (our patched build) on the structure above, with a Gaussian smearing of 0.08 eV and no spin–orbit coupling. Our own script unfolds its orbitals by projecting them on the host's Bloch states. A doped cell's band edge is where most of the weight of the host's edge state has gone, so the dopant's own states may lie in the gap beyond it. Where the dopant splits degenerate states, an edge or valley is the mean of those that fold onto one k-point of the cell. Changes are from the same cell with no dopant, and an edge's own shift is against the mean potential at the cores of the host's atoms beyond the dopant's neighbours. A share on an atom is that of the weight within all the atoms' spheres. Carriers count as free where over half of their orbital (or 35%, if that gives a whole number of them) lies on the host's few states nearest the edge, or nearly all on its nearest dozen, and the edge itself holds some. Two filled orbitals that share one such state evenly count as one. The plane waves reach 430 eV, with the PAW files As_GW, C_GW and Si_GW. The undoped host's Fermi surface for that many carriers comes from fine k-meshes of its primitive cell, in the same method, at 0 K, and gives the rigid bands' values. The unfolded band's shift and slope at 2 pairs of k-points then give the values with the dopant, and those with the same carriers in a uniform background in its place. Those points lie away from the array's Bragg planes, on HSE06's surface for the nearest of 0.5, 1, 2 or 3 carriers in the cell. An ordered array also slows an orbital just by mixing in the host's states that it folds nearby, as a random alloy wouldn't. So the slope is divided by that which the same mixture of up to 14 of the nearest would have in the rigid bands. The Fermi level and the edges keep the array's repulsion between those states, except among nearly level ones, whose mean is taken. The optical mass is ne²/ε₀ωp², with ωp unscreened, so a measured plasma edge lies lower by about √ε∞. It has no enhancement by phonons. None of these functionals has the carriers' dynamical screening, which narrows a real doped crystal's gap, and only the hybrid has part of their exchange. The array folds host states near the conduction edge onto each other, and the dopant's self-consistent potential mixes them. The scattering potential is the root-mean-square matrix element between those that first become nearly level, about 0.89 eV from the edge and 0.96 Å⁻¹ apart, times the cell's volume. Where a second band is nearly level at the same wavevector, the mean includes the element with it too, which may be zero by symmetry. In the Born approximation the rate of scattering between them goes as its square. It isn't a mobility, and says nothing of scattering between other states. It's left out where the dopant mixes them strongly with further levels.", "known_error": "The masses missed our check against measured plasma energies: for 10 pairs of host and dopant, HSE06's median error was 32%, and the meta-GGAs' 19 to 34%. In HSE06, Mo in In₂O₃ got no mass, and counts as a miss. P in Ge was within 1%, Sn in In₂O₃ about 10% too light, C in GaAs 45% too heavy, and Nb in SrTiO₃ 65% too light. Two labs' masses for Al in ZnO themselves differ by a factor of 1.8. The rise of the absorption edge, or of the Fermi level over the valence edge, missed our check: for 10 donors in oxides and GaN, HSE06's was always above the measured one, by a median of 0.24 eV, or 82%, and the meta-GGAs' by 0.23 to 0.29 eV. It had the right order in 39 of the 41 pairs of one lab's samples that differ by over 0.05 eV. The gap's narrowing by carriers missed our check: for Si in β-Ga₂O₃ and Zn in GaAs, HSE06 gave only about 12% of that inferred from measurements, and the meta-GGAs about 5%. In our tests on F in ZnO and Al in Si, a cutoff of 620 eV with finer grids moved the meta-GGAs' change of gap, Fermi level and mass by at most 1%. For Al in 54 atoms of Si, a finer k-mesh moved HSE06's by 3%, 1% and under 1%. The array's shape matters. For 147 dopants in two shapes of cell, scaled to one concentration, r²SCAN's change of gap differed by a median of 0.012 eV (28% of it), and for one in ten by over 0.04 eV, or more than its own size. Between two shapes of cell, for 120 donors and acceptors in r²SCAN, the dopant's effect on the Fermi level differed by a median of 0.006 eV (2% of its depth), and for one in ten by over 0.04 eV (9%). Its effect on the mass differed by under 4% of the mass for nine in ten.", "HSE06, a screened hybrid": {"k_mesh": "2×2×2, through Γ", "spin": "It was run without spin.", "outcome": "Each dopant gives 1 free electron to the host's conduction band, or 1.8×10²¹ cm⁻³.", "undoped_gap_eV": 2.224, "gap_change_eV": -0.345, "conduction_edge": {"shift_eV": -0.206, "weight_kept_percent": 98, "on_the_dopant_percent": 3.1}, "valence_edge": {"shift_eV": 0.139, "weight_kept_percent": 80, "on_the_dopant_percent": 14.0, "split_between": [{"shift_eV": -0.512, "weight_percent": 18}, {"shift_eV": 0.139, "weight_percent": 80}]}, "free_electrons": {"with_the_dopant": {"fermi_level_above_the_conduction_edge_eV": 0.712, "fermi_level_above_the_valence_edge_eV": 2.591, "optical_mass_in_electron_masses": 0.362, "unscreened_plasma_energy_eV": 2.61}, "undoped_in_a_uniform_background": {"gap_change_eV": -0.076, "fermi_level_above_the_conduction_edge_eV": 0.745, "optical_mass_in_electron_masses": 0.363, "unscreened_plasma_energy_eV": 2.61}, "undoped_with_rigid_bands": {"fermi_level_above_the_conduction_edge_eV": 0.728, "optical_mass_in_electron_masses": 0.37, "unscreened_plasma_energy_eV": 2.58, "states_at_the_fermi_level_per_eV_cm3": 4.2e+21}}, "band_at_the_fermi_surface": {"slope_over_the_undoped_band's": 1.02, "at_each_pair_of_k_points": [1.02, 1.02], "with_only_the_seven_nearest_put_down_to_the_array": 1.02, "with_the_array's_own_slowing": 0.93, "weight_kept_percent": 91, "on_the_dopant_percent": 3.2, "mostly_in_its_shell": "s", "on_the_replaced_atom_when_undoped_percent": 1.2}, "scattering_potential_for_electrons_eV_ang3": 74.0}, "r²SCAN, a meta-GGA": {"k_mesh": "6×6×6, through Γ", "spin": "It was run without spin.", "outcome": "Each dopant gives 1 free electron to the host's conduction band, or 1.8×10²¹ cm⁻³.", "undoped_gap_eV": 1.72, "gap_change_eV": -0.261, "conduction_edge": {"shift_eV": -0.142, "weight_kept_percent": 97, "on_the_dopant_percent": 3.0}, "valence_edge": {"shift_eV": 0.119, "weight_kept_percent": 82, "on_the_dopant_percent": 13.0, "split_between": [{"shift_eV": -0.502, "weight_percent": 16}, {"shift_eV": 0.119, "weight_percent": 82}]}, "free_electrons": {"with_the_dopant": {"fermi_level_above_the_conduction_edge_eV": 0.677, "fermi_level_above_the_valence_edge_eV": 2.137, "optical_mass_in_electron_masses": 0.38, "unscreened_plasma_energy_eV": 2.55}, "undoped_in_a_uniform_background": {"gap_change_eV": -0.016, "fermi_level_above_the_conduction_edge_eV": 0.712, "optical_mass_in_electron_masses": 0.379, "unscreened_plasma_energy_eV": 2.55}, "undoped_with_rigid_bands": {"fermi_level_above_the_conduction_edge_eV": 0.711, "optical_mass_in_electron_masses": 0.38, "unscreened_plasma_energy_eV": 2.55, "states_at_the_fermi_level_per_eV_cm3": 4.3e+21}, "rigid_bands'_change_with_spin_orbit_coupling": {"fermi_level's_depth_eV": 0.0, "optical_mass_percent": 0}}, "band_at_the_fermi_surface": {"slope_over_the_undoped_band's": 1.0, "at_each_pair_of_k_points": [1.0, 1.0], "with_only_the_seven_nearest_put_down_to_the_array": 1.0, "with_the_array's_own_slowing": 0.91, "weight_kept_percent": 91, "on_the_dopant_percent": 3.1, "mostly_in_its_shell": "s", "on_the_replaced_atom_when_undoped_percent": 1.1}, "scattering_potential_for_electrons_eV_ang3": 71.0}, "TASK, a meta-GGA made for band gaps": {"k_mesh": "6×6×6, through Γ", "spin": "It was run without spin.", "outcome": "Each dopant gives 1 free electron to the host's conduction band, or 1.8×10²¹ cm⁻³.", "undoped_gap_eV": 1.99, "gap_change_eV": -0.313, "conduction_edge": {"shift_eV": -0.186, "weight_kept_percent": 97, "on_the_dopant_percent": 3.0}, "valence_edge": {"shift_eV": 0.128, "weight_kept_percent": 82, "on_the_dopant_percent": 13.0, "split_between": [{"shift_eV": -0.526, "weight_percent": 16}, {"shift_eV": 0.128, "weight_percent": 82}]}, "free_electrons": {"with_the_dopant": {"fermi_level_above_the_conduction_edge_eV": 0.725, "fermi_level_above_the_valence_edge_eV": 2.401, "optical_mass_in_electron_masses": 0.354, "unscreened_plasma_energy_eV": 2.64}, "undoped_in_a_uniform_background": {"gap_change_eV": -0.053, "fermi_level_above_the_conduction_edge_eV": 0.766, "optical_mass_in_electron_masses": 0.353, "unscreened_plasma_energy_eV": 2.64}, "undoped_with_rigid_bands": {"fermi_level_above_the_conduction_edge_eV": 0.761, "optical_mass_in_electron_masses": 0.356, "unscreened_plasma_energy_eV": 2.64, "states_at_the_fermi_level_per_eV_cm3": 4e+21}}, "band_at_the_fermi_surface": {"slope_over_the_undoped_band's": 1.0, "at_each_pair_of_k_points": [1.0, 1.0], "with_only_the_seven_nearest_put_down_to_the_array": 1.0, "with_the_array's_own_slowing": 0.91, "weight_kept_percent": 91, "on_the_dopant_percent": 3.1, "mostly_in_its_shell": "s", "on_the_replaced_atom_when_undoped_percent": 1.1}, "scattering_potential_for_electrons_eV_ang3": 80.0}, "LAK, a meta-GGA made for gaps and bonding": {"k_mesh": "6×6×6, through Γ", "spin": "It was run without spin.", "outcome": "Each dopant gives 1 free electron to the host's conduction band, or 1.8×10²¹ cm⁻³.", "undoped_gap_eV": 2.132, "gap_change_eV": -0.342, "conduction_edge": {"shift_eV": -0.211, "weight_kept_percent": 97, "on_the_dopant_percent": 3.1}, "valence_edge": {"shift_eV": 0.131, "weight_kept_percent": 81, "on_the_dopant_percent": 13.0, "split_between": [{"shift_eV": -0.504, "weight_percent": 17}, {"shift_eV": 0.131, "weight_percent": 81}]}, "free_electrons": {"with_the_dopant": {"fermi_level_above_the_conduction_edge_eV": 0.653, "fermi_level_above_the_valence_edge_eV": 2.443, "optical_mass_in_electron_masses": 0.384, "unscreened_plasma_energy_eV": 2.54}, "undoped_in_a_uniform_background": {"gap_change_eV": -0.06, "fermi_level_above_the_conduction_edge_eV": 0.699, "optical_mass_in_electron_masses": 0.384, "unscreened_plasma_energy_eV": 2.54}, "undoped_with_rigid_bands": {"fermi_level_above_the_conduction_edge_eV": 0.694, "optical_mass_in_electron_masses": 0.387, "unscreened_plasma_energy_eV": 2.53, "states_at_the_fermi_level_per_eV_cm3": 4.4e+21}}, "band_at_the_fermi_surface": {"slope_over_the_undoped_band's": 1.01, "at_each_pair_of_k_points": [1.01, 1.01], "with_only_the_seven_nearest_put_down_to_the_array": 1.0, "with_the_array's_own_slowing": 0.89, "weight_kept_percent": 88, "on_the_dopant_percent": 3.2, "mostly_in_its_shell": "s", "on_the_replaced_atom_when_undoped_percent": 1.1}, "scattering_potential_for_electrons_eV_ang3": 84.0}, "agreement": "The methods agree on the number of free carriers. At the undoped lattice the gap narrows in HSE06, r²SCAN, TASK and LAK. Against the rigid bands', the optical mass changes by no more than 8% in HSE06, r²SCAN, TASK and LAK."}, "run_times": ["PBEsol relaxation of a doped cell in VASP, 6 runs (64 atoms): 141 to 250 s each on 8 vCPUs (AMD EPYC).", "r²SCAN relaxation of a doped cell in VASP (64 atoms): 536 s on 16 vCPUs (AMD EPYC).", "r²SCAN relaxation of a doped cell in VASP (64 atoms): 2,481 s on 32 vCPUs (AMD EPYC).", "r²SCAN relaxation of a doped cell in VASP (54 atoms): 404 s on 8 vCPUs (AMD EPYC).", "r²SCAN bands of the doped cell in VASP (54 atoms): 389 s on 16 vCPUs (AMD EPYC).", "r²SCAN stress of the doped cell in VASP (54 atoms): 477 s on 16 vCPUs (Intel Xeon).", "r²SCAN stress of the undoped cell in VASP (54 atoms): 946 s on 16 vCPUs (AMD EPYC).", "r²SCAN bands of the undoped cell in VASP (54 atoms): 290 s on 32 vCPUs (AMD EPYC).", "r²SCAN bands of the undoped cell with carriers in a uniform background in VASP (54 atoms): 388 s on 16 vCPUs (AMD EPYC).", "TASK bands of the doped cell in VASP (54 atoms): 323 s on 16 vCPUs (AMD EPYC).", "TASK bands of the undoped cell in VASP (54 atoms): 281 s on 32 vCPUs (AMD EPYC).", "TASK bands of the undoped cell with carriers in a uniform background in VASP (54 atoms): 457 s on 16 vCPUs (AMD EPYC).", "LAK bands of the doped cell in VASP (54 atoms): 382 s on 16 vCPUs (Intel Xeon).", "LAK bands of the undoped cell in VASP (54 atoms): 185 s on 32 vCPUs (AMD EPYC).", "LAK bands of the undoped cell with carriers in a uniform background in VASP (54 atoms): 475 s on 16 vCPUs (AMD EPYC).", "HSE06 bands of the doped cell in VASP (54 atoms): 827 s on 32 vCPUs (AMD EPYC).", "HSE06 bands of the undoped cell in VASP (54 atoms): 995 s on 32 vCPUs (AMD EPYC).", "HSE06 bands of the undoped cell with carriers in a uniform background in VASP (54 atoms): 1,065 s on 32 vCPUs (AMD EPYC)."]}